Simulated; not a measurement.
{"formula": "Co2Te3O8", "space_group": "C2/c", "property": "Bader charges", "method": {"name": "r²SCAN+U (U = 2.3 eV on Co), with Bader's analysis of the density", "program": "our DFT code", "known_error": "In our tests on over 100 crystals, our DFT code's and VASP's mean charges of an element differed by 0.01 e in the median, and by about 0.3 e at most, in perchlorates, where our DFT code's match a calculation with all the electrons."}, "notes": ["A Bader charge is not an oxidation state: in a salt it's usually smaller, and in an alloy it also counts how the atoms share the space.", "Our own script averages the atoms' charges, and gives any maximum of the density on a bond between two like atoms of a non-metal or metalloid to those atoms.", "The values leave out spin–orbit coupling.", "The remaining notes are on the crystal's structure and ground state.", "In our tests on oxides, the gap in r²SCAN with a U missed measured ones by 0.5 eV on average, and was about as often too wide as too narrow.", "r²SCAN+U can choose the wrong magnetic order, or give one to a crystal that really has none."], "values": {"mean_charges_e": {"Co": 1.45, "Te": 2.36, "O": -1.25}, "mean_basin_volumes_Å3": {"Co": 9.7, "Te": 19.9, "O": 14.0}}, "structure": {"cell": {"a": 12.778, "b": 5.213, "c": 11.626, "beta": 98.92}, "sites": [["Co", "8f", 0.2288, 0.2006, 0.3514], ["Te", "4e", 0, 0.8488, 0.25], ["Te", "8f", 0.1359, 0.1945, 0.0552], ["O", "8f", 0.0793, 0.0737, 0.3559], ["O", "8f", 0.1138, 0.1198, 0.6393], ["O", "8f", 0.1976, 0.3694, 0.1909], ["O", "8f", 0.239, 0.4898, 0.9713]], "relaxed_in": "r²SCAN+U (U = 2.3 eV on Co)", "starting_structure": "a calculated one from the Materials Project"}, "ground_state": {"method": "r²SCAN+U", "program": "our DFT code", "energy_above_hull_meV_per_atom": 0, "magnetic_order": "antiferromagnetic"}, "run_times": {"this_property": ["Our DFT code, r²SCAN+U single point with Bader charges (52 atoms, 60 k-points, spin-polarised): 3.3 min on 16 vCPUs (AMD EPYC)."]}}